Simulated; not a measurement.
{"material": "amorphous Hf₀.₆Sc₀.₄O₁.₈ on monolayer MoTe₂", "family": "amorphous insulators on monolayer channels", "design": {"channel": "MoTe2", "host": "Hf", "guest": "Sc", "share": 0.4, "nitrogen": 0}, "what": "one cell of amorphous Hf₀.₆Sc₀.₄O₁.₈", "formula": "Hf21Sc14O63", "method": "Quenched from the melt with the learned potential PET-MAD, which also gave the vibrations, and relaxed with its cell in r²SCAN (our DFT code). The gap with vibrations is from one snapshot, so its difference from the gap at rest is noisy. A gap is at Γ. It passes over one filled level for every 20 anions, and up to as many empty ones that are spread over fewer than ten atoms. The optical permittivity is from r²SCAN in VASP.", "check_against_measurements": {"summary": "This method failed its check, against 20 barriers for holes by photoemission on MoS₂ and WS₂ of one or more layers. A change of insulator was 1.31 eV off (root mean square), where 0.5 was allowed and predicting no change gives 1.28. The values were 1.0 eV off, and the worst, one each of TiO₂ and ZnO, 2.5 eV. Three changes of channel on silica were 0.95 eV off, against 0.57. Six conduction edges by internal photoemission were from 0.4 eV too low to 1.4 eV too high. These figures are from before hydrogen was tethered to the anions in the melt. The channel's gap, which the barrier for electrons subtracts, is unchecked, as are the density, the permittivity and the bonds.", "properties": {}}, "caveats": ["By our own rule, a cell is partly crystallised if its cations' strongest Bragg peak is over half a perfect crystal's. Glassy ones have 0.15 to 0.4 of it, and some lie between.", "The hybrid's gaps of these glasses can miss those of real films by about 2 eV either way. Silica's is 9.9 eV against a measured 8.9 (Afanas'ev and Stesmans, 2000)."], "quench_ps": 13.8, "partly_crystallised": false, "density_g_cm3": 6.72, "optical_permittivity_zz": 3.968, "gap_ev": {"r2scan": 4.154, "hse06": 5.29, "dielectric_dependent_pbe0": 6.071, "dielectric_dependent_pbe0_with_vibrations": 5.934}, "cations": {"Hf": {"anions_around": 6.0, "median_bond_angstrom": 2.08}, "Sc": {"anions_around": 5.857, "median_bond_angstrom": 2.107}}, "largest_force_left_ev_angstrom": 0.051, "structure_from_learned_potential": {"lattice_angstrom": [[11.066, 0.0, 0.0], [0.0, 11.066, 0.0], [0.0, 0.0, 11.066]], "sites_fractional": [["O", 0.1188, 0.6738, 0.8584], ["O", 0.0705, 0.9866, 0.1125], ["O", 0.2339, 0.7872, 0.0363], ["O", 0.4917, 0.9497, 0.6868], ["Hf", 0.3851, 0.3743, 0.3475], ["Sc", 0.5991, 0.3314, 0.7978], ["O", 0.796, 0.8309, 0.1787], ["Hf", 0.411, 0.0407, 0.3083], ["Hf", 0.7917, 0.4119, 0.2035], ["O", 0.4128, 0.9542, 0.932], ["O", 0.97, 0.2089, 0.8405], ["Hf", 0.9566, 0.3943, 0.7487], ["O", 0.0261, 0.1776, 0.3744], ["O", 0.9634, 0.4992, 0.299], ["O", 0.9627, 0.9488, 0.8859], ["Hf", 0.088, 0.0727, 0.7678], ["O", 0.1895, 0.1931, 0.6688], ["O", 0.7149, 0.6895, 0.768], ["Hf", 0.2731, 0.6468, 0.149], ["Sc", 0.7608, 0.6959, 0.5868], ["O", 0.209, 0.679, 0.3043], ["O", 0.4452, 0.7207, 0.8455], ["Sc", 0.7394, 0.5882, 0.9303], ["O", 0.369, 0.4878, 0.1916], ["Sc", 0.8135, 0.1559, 0.6998], ["Hf", 0.7348, 0.0011, 0.2131], ["Sc", 0.578, 0.0443, 0.8494], ["O", 0.1563, 0.1151, 0.9384], ["Hf", 0.0843, 0.3865, 0.2032], ["O", 0.979, 0.5609, 0.6762], ["O", 0.5828, 0.706, 0.5598], ["O", 0.7556, 0.1559, 0.5298], ["O", 0.2931, 0.0052, 0.1777], ["Hf", 0.8655, 0.674, 0.2543], ["Hf", 0.9362, 0.8775, 0.0554], ["Sc", 0.9303, 0.9228, 0.4943], ["Sc", 0.5433, 0.5726, 0.1951], ["O", 0.1452, 0.4225, 0.7742], ["Hf", 0.3619, 0.8595, 0.7689], ["O", 0.852, 0.0467, 0.083], ["O", 0.789, 0.3309, 0.7367], ["Sc", 0.4873, 0.855, 0.5247], ["Sc", 0.5181, 0.786, 0.0017], ["Hf", 0.2423, 0.9623, 0.0093], ["Hf", 0.7999, 0.8571, 0.8154], ["O", 0.3667, 0.8736, 0.3851], ["O", 0.4379, 0.7195, 0.1582], ["O", 0.4217, 0.2972, 0.8175], ["O", 0.7522, 0.0282, 0.7984], ["O", 0.6216, 0.398, 0.1411], ["O", 0.4976, 0.5162, 0.3778], ["O", 0.0946, 0.9155, 0.4097], ["O", 0.193, 0.3703, 0.3447], ["O", 0.557, 0.0308, 0.1808], ["O", 0.1376, 0.5142, 0.0867], ["Sc", 0.1349, 0.0628, 0.2748], ["Hf", 0.1618, 0.5977, 0.708], ["O", 0.9119, 0.4886, 0.8957], ["O", 0.9729, 0.0568, 0.6258], ["Sc", 0.5265, 0.5938, 0.728], ["O", 0.338, 0.5367, 0.7026], ["O", 0.5981, 0.1925, 0.9594], ["O", 0.7781, 0.359, 0.3767], ["O", 0.0166, 0.3579, 0.5569], ["O", 0.424, 0.2283, 0.2351], ["O", 0.2663, 0.1211, 0.3952], ["O", 0.2024, 0.9331, 0.8037], ["O", 0.0074, 0.7278, 0.1388], ["O", 0.794, 0.531, 0.5339], ["O", 0.6002, 0.4981, 0.8644], ["O", 0.7296, 0.191, 0.2253], ["O", 0.8915, 0.7306, 0.4263], ["O", 0.5401, 0.2935, 0.4335], ["O", 0.653, 0.8849, 0.9309], ["O", 0.8495, 0.5549, 0.1001], ["O", 0.1286, 0.6491, 0.5334], ["Hf", 0.3044, 0.3542, 0.7099], ["Hf", 0.2138, 0.7852, 0.4432], ["O", 0.8342, 0.0038, 0.3606], ["O", 0.3201, 0.7894, 0.6043], ["O", 0.3153, 0.3391, 0.5264], ["O", 0.7135, 0.5731, 0.2902], ["Hf", 0.1523, 0.2482, 0.4921], ["O", 0.6038, 0.1695, 0.7111], ["Hf", 0.9992, 0.1579, 0.027], ["Hf", 0.0112, 0.6094, 0.9867], ["Sc", 0.9727, 0.5331, 0.493], ["Hf", 0.5739, 0.2218, 0.1309], ["O", 0.8393, 0.8518, 0.6356], ["O", 0.8768, 0.7387, 0.9409], ["O", 0.1234, 0.2143, 0.1526], ["O", 0.5705, 0.4387, 0.6355], ["Hf", 0.6405, 0.4509, 0.4691], ["O", 0.9267, 0.3134, 0.12], ["O", 0.6281, 0.6542, 0.0511], ["Sc", 0.5794, 0.1541, 0.5387], ["Sc", 0.8456, 0.1933, 0.3862], ["O", 0.5469, 0.0094, 0.4353]]}, "structure_after_r2scan": {"lattice_angstrom": [[10.751, -0.148, 0.432], [-0.148, 11.07, 0.46], [0.432, 0.46, 11.22]], "sites_fractional": [["O", 0.1221, 0.6839, 0.8413], ["O", 0.0633, 0.9852, 0.1137], ["O", 0.2638, 0.7916, 0.0232], ["O", 0.4753, 0.956, 0.6369], ["Hf", 0.3751, 0.3573, 0.3527], ["Sc", 0.5904, 0.3289, 0.797], ["O", 0.7832, 0.8252, 0.1936], ["Hf", 0.4087, 0.0387, 0.3022], ["Hf", 0.7868, 0.4145, 0.2093], ["O", 0.4246, 0.9652, 0.9141], ["O", 0.9771, 0.2229, 0.8628], ["Hf", 0.9566, 0.4025, 0.7615], ["O", 0.0168, 0.1594, 0.3964], ["O", 0.9642, 0.4925, 0.2976], ["O", 0.9588, 0.9574, 0.8827], ["Hf", 0.0923, 0.088, 0.7889], ["O", 0.2102, 0.1975, 0.6814], ["O", 0.7237, 0.6935, 0.7711], ["Hf", 0.267, 0.655, 0.1532], ["Sc", 0.7936, 0.6817, 0.5939], ["O", 0.1862, 0.7111, 0.2921], ["O", 0.4538, 0.7366, 0.8313], ["Sc", 0.7369, 0.5822, 0.9291], ["O", 0.3541, 0.4904, 0.2028], ["Sc", 0.8183, 0.1761, 0.6777], ["Hf", 0.7176, 0.9915, 0.2323], ["Sc", 0.5968, 0.052, 0.8621], ["O", 0.1654, 0.1256, 0.9473], ["Hf", 0.0921, 0.3871, 0.2059], ["O", 0.9636, 0.5693, 0.6675], ["O", 0.6004, 0.7064, 0.5659], ["O", 0.7679, 0.1185, 0.5239], ["O", 0.2909, 0.0041, 0.1811], ["Hf", 0.8709, 0.6678, 0.2594], ["Hf", 0.9209, 0.8831, 0.0538], ["Sc", 0.9321, 0.981, 0.5061], ["Sc", 0.5369, 0.5722, 0.1985], ["O", 0.1493, 0.4286, 0.7544], ["Hf", 0.3527, 0.8647, 0.7584], ["O", 0.8419, 0.0499, 0.0869], ["O", 0.7869, 0.3326, 0.7445], ["Sc", 0.4988, 0.8416, 0.5063], ["Sc", 0.509, 0.7878, 0.9938], ["Hf", 0.2523, 0.9724, 0.0105], ["Hf", 0.8111, 0.8576, 0.8068], ["O", 0.3656, 0.8662, 0.3909], ["O", 0.4389, 0.7236, 0.1685], ["O", 0.4073, 0.292, 0.8283], ["O", 0.7626, 0.0268, 0.7682], ["O", 0.6244, 0.4025, 0.1358], ["O", 0.4878, 0.4986, 0.3795], ["O", 0.0874, 0.9203, 0.4203], ["O", 0.1773, 0.3547, 0.352], ["O", 0.5504, 0.0344, 0.1617], ["O", 0.1407, 0.5262, 0.0836], ["Sc", 0.1298, 0.0626, 0.2809], ["Hf", 0.1727, 0.6093, 0.6936], ["O", 0.9146, 0.4933, 0.9043], ["O", 0.0002, 0.093, 0.6308], ["Sc", 0.5315, 0.6018, 0.7306], ["O", 0.3479, 0.5532, 0.7075], ["O", 0.614, 0.2014, 0.9497], ["O", 0.7661, 0.347, 0.3835], ["O", 0.0017, 0.3448, 0.5752], ["O", 0.4299, 0.2272, 0.2346], ["O", 0.2663, 0.1185, 0.398], ["O", 0.2065, 0.9485, 0.8215], ["O", 0.0087, 0.7358, 0.1258], ["O", 0.7787, 0.5144, 0.5405], ["O", 0.6031, 0.4927, 0.8569], ["O", 0.7178, 0.1876, 0.2278], ["O", 0.9085, 0.6944, 0.4243], ["O", 0.5283, 0.2687, 0.4541], ["O", 0.6636, 0.8881, 0.9339], ["O", 0.8507, 0.5604, 0.1048], ["O", 0.1454, 0.6165, 0.5157], ["Hf", 0.3254, 0.3666, 0.6998], ["Hf", 0.1984, 0.7832, 0.4421], ["O", 0.8459, 0.002, 0.3464], ["O", 0.2819, 0.7816, 0.6202], ["O", 0.2984, 0.3464, 0.523], ["O", 0.7073, 0.5653, 0.2968], ["Hf", 0.1375, 0.2334, 0.5158], ["O", 0.6039, 0.1713, 0.7043], ["Hf", 0.0011, 0.1643, 0.0418], ["Hf", 0.0131, 0.6194, 0.9828], ["Sc", 0.9747, 0.5186, 0.4887], ["Hf", 0.5813, 0.2245, 0.1211], ["O", 0.8711, 0.8494, 0.6283], ["O", 0.8752, 0.7427, 0.9414], ["O", 0.1274, 0.2149, 0.1601], ["O", 0.5335, 0.4287, 0.6399], ["Hf", 0.6283, 0.439, 0.4746], ["O", 0.9283, 0.3105, 0.1443], ["O", 0.6124, 0.6479, 0.0379], ["Sc", 0.5756, 0.118, 0.5465], ["Sc", 0.8391, 0.1873, 0.3646], ["O", 0.5749, 0.9907, 0.3967]]}, "run_times": ["r²SCAN and HSE06 on the channel in our DFT code, 2 runs (3 to 12 atoms): 17 to 235 s each on 16 vCPUs (AMD EPYC, Intel Xeon).", "melt, quench and vibrations of the glass with PET-MAD, 6 runs (98 atoms): 1,134 to 1,281 s each on 4 vCPUs (Intel Xeon).", "r²SCAN relaxation of the glass in our DFT code, 6 runs (98 atoms): 154 to 332 s each on 16 vCPUs (AMD EPYC, Intel Xeon).", "levels of the glass in our DFT code, once with HSE06 and twice with dielectric-dependent PBE0, 6 runs (98 atoms): 350 to 711 s each on 16 vCPUs (AMD EPYC, Intel Xeon).", "melt and quench of the film with PET-MAD, 16 runs (152 atoms): 2,460 to 2,853 s each on 4 vCPUs (AMD EPYC).", "relaxation of the sheet on the film with PET-MAD and D3, 16 runs (188 atoms): 469 to 1,089 s each on 4 vCPUs (AMD EPYC).", "r²SCAN+rVV10 relaxation of the stack in our DFT code, 16 runs (188 atoms): 131 to 362 s each on 16 vCPUs (AMD EPYC, Intel Xeon)."]}